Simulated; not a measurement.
{"formula": "ScHf2Ni4Si4", "space_group": "Immm", "property": "orbital make-up of the electronic states", "method": {"name": "r²SCAN, with Löwdin's projections of the states", "program": "our DFT code", "known_error": "In our tests on 61 crystals, our DFT code and VASP agreed within 0.05 eV on a centre and 1 point on a share nine times in ten, but another choice of orbitals often changes a share by 10 to 60% of itself, and typically moves a centre by 0.1 eV, or by 0.3 for an early metal's d and 0.7 for a metal's p."}, "notes": ["Our DFT code projects the states on free atoms' orbitals, made orthogonal by Löwdin's method, and our own script averages over energy, so counts and shares are approximate.", "A shell's centre is the mean energy of the middle 80% of its filled states, over all its element's atoms, and its marks are the means around their 10% and 90% points. Its count includes its share of the bonds, so a formally empty shell has one too.", "Energies are from the Fermi level, and states are counted down to −12 eV, or −17 for Sc 3d, Hf 5d and Si 3p. A shell may have gaps between its marks, so its centre is a mean and needn't be a level. Weight in a distant band can pull a mark far out, and the centre too.", "Densities of states are of both spins, and are converged to about 5%, except beside narrow peaks and in dips. Those at the Fermi level are averaged over about 0.1 eV, so beside a steep edge they take in its tail.", "The rest of the states lies in shells that aren't named, such as most elements' outer s, or in no orbital, as between the atoms. Most metals' empty p shells aren't projected on, so their neighbours' counts and shares take in part of that weight.", "The d shell of Sc is wide enough to take in part of the neighbours' states, so its weight in the filled states and at the Fermi level can be too high.", "These states are calculated without spin–orbit coupling, which would split Hf 5d."], "structure": {"cell": {"a": 3.829, "b": 6.375, "c": 12.598}, "sites": [["Sc", "2a", 0, 0, 0], ["Hf", "4j", 0.5, 0, 0.3737], ["Ni", "8l", 0, 0.3004, 0.323], ["Si", "4h", 0, 0.1924, 0.5], ["Si", "4i", 0, 0, 0.2153]], "relaxed_in": "r²SCAN", "starting_structure": "a calculated one from the Open Quantum Materials Database"}, "values": {"filled_shells": {"Sc 3d": {"electrons_per_atom": 2.0, "centre_eV": -2.22, "lower_mark_eV": -6.3, "upper_mark_eV": -0.2}, "Hf 5d": {"electrons_per_atom": 3.2, "centre_eV": -3.2, "lower_mark_eV": -7.8, "upper_mark_eV": -0.7}, "Ni 3d": {"electrons_per_atom": 8.8, "centre_eV": -2.47, "lower_mark_eV": -4.1, "upper_mark_eV": -1.1}, "Si 3p": {"electrons_per_atom": 3.1, "centre_eV": -3.75, "lower_mark_eV": -6.5, "upper_mark_eV": -1.1}}, "states_at_the_fermi_level_per_eV_per_atom": 0.57, "mean_states_per_eV_per_atom_in_ranges_from_the_fermi_level": {"−1.5 to 0 eV": 0.65, "−0.3 to 0 eV": 0.5, "0 to 0.3 eV": 0.43, "0 to 1.5 eV": 0.41}, "shares_at_the_fermi_level_percent": {"Ni 3d": 46, "Si 3p": 18, "Sc 3d": 16, "Hf 5d": 15, "the rest": 5}, "states_at_the_fermi_level_per_eV_per_atom_of_its_element": {"Sc 3d": 0.99, "Hf 5d": 0.47, "Ni 3d": 0.72, "Si 3p": 0.28}}, "ground_state": {"method": "r²SCAN", "program": "our DFT code", "energy_above_hull_meV_per_atom": 0, "magnetic_order": "none"}, "notes_on_the_results": {"notes": ["Within 1.5 eV of the Fermi level the density of states, per eV and atom and averaged over about 0.1 eV, is highest (1.50) at the lower end of that range. Within 1.5 eV of the Fermi level it is lowest (0.25) at +0.70 eV."]}, "run_times": {"this_property": ["Our DFT code, r²SCAN single point with density of states (11 atoms, 10×10×10 k-mesh, 18×18×18 k-mesh for the density of states): 68 s on 16 vCPUs (AMD EPYC)."]}}